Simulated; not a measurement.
{"series": "Guests put into the same voids of amorphous TaB₂, in which only the guest changes", "guest": "Zr", "host": "amorphous TaB₂", "what": "One extra Zr atom, put in turn into each cell's roomiest void and the roomiest that lies 4.5 Å or more from that, and the lowest way that was found out of the place in which it comes to rest. That can be the site of a host atom, which it has pushed away. These are single hops, often uphill or with neighbours moving too, and not a path across the film.", "method": "Plane-wave PAW DFT in our DFT code, in neutral cells at the host's own lattice, with a Gaussian smearing of 0.1 eV and no vibrational terms. r²SCAN relaxed the atoms to about 0.025 eV/Å, and ran climbing-image elastic bands to 0.06, at the one k-point (¼, ¼, ¼) and without the program's default test that a top has only one unstable direction. Its energies are single points with a search for lower electronic states, on a shifted 2×2×2 mesh, with a smooth cutoff centred on 510 eV, and are extrapolated to no smearing. PBEsol and RPBE have the same structures, scaled to the host's volume in that functional, with no relaxation or search of their own, so a very low barrier can come out negative. They start from r²SCAN's state, or for a foreign guest from V to Ni afresh, with a moment on it.", "search": "The learned potential PET-MAD-S 1.6 let the guest fall, up to six times, to any lower state that it found within 2 Å or behind a barrier under 0.3 eV. It then pulled it in up to 16 directions until it rested in a well 2 Å or more away, and relaxed up to six of those paths. r²SCAN ran up to four of the lowest. From r²SCAN's start, another learned potential then made bands to up to 32 points around the guest, and r²SCAN ran up to three of the lowest. Where r²SCAN met a lower start, both searches proposed again from there, for up to six rounds in all. r²SCAN's lowest band from the last start that moves the guest 1.8 Å or more is given, with any that ends in a well preferred. In 1 of the voids a like guest's result pointed to a much lower path or site, so its path, or its whole structure with this guest in its place, was tried too, with more rounds from any lower start. ", "definitions": "The solution energy is the cell's with the guest, less the host's and that of an atom of the guest's element. Where the host relaxed to a lower state once the guest was taken out, that state is the reference (host_settled_by_eV). The barrier is the path's top over its start, and the top over the element is the sum of those two. Any settling of the glass along the path counts in its top and end. An element's reference is its crystal, relaxed in each functional: hexagonal close-packed Zr. A rate is (kT/h) exp(−barrier/kT), with that prefactor assumed, for a guest that is already at the start. It ignores the hop back, and so is no rate of diffusion. Neighbours lie within 0.45 Å of the sum of the two covalent radii. Charges and volumes are Bader's, and are null where the program warned of unstable basins at or beside the guest, and for Be, whose charges proved erratic. Moments are Hirshfeld's, and in a host that is otherwise no magnet a small one on the cell alone may be an artefact. atoms_near lists those within 3.6 Å of the guest, by their x, y and z from it in Å. band is at the one k-point, and gives each image's distance of the guest from its start in Å, and its energy in eV. Of the other bands, an unfinished one was usually stopped as too high, so its top is no saddle, and one to no well ends under 0.05 eV below its top. band's_warnings are the program's own codes. estimated_change_at_a_relaxed_volume_eV comes from the pressures and the bulk modulus, and isn't included in any value.", "lab_check": "This missed its check. It rests on three loose measurements of Cu's activation energy, with a mark of 25% on average. The last probably includes the energy of solution, and our mean top over the element is 58% under it. We found no value that we could use for amorphous Ta–N, Ta–Si–N, Ti–Si–N, W–N or a carbide. In 32 scored cases in metallic glasses the same barrier was on average 53% off, and too low in all. So these single hops' barriers and rates shouldn't be taken for those of long-range diffusion. No solution energy was checked.", "known_errors": "Sites differ, so in nitrides and carbides a case's mean solution energy has a standard error of about 0.24 eV (34% of its typical size), and its mean barrier one of 0.23 eV (18%). In other hosts those are 0.16 eV (26%) and 0.18 eV (16%). A missed path leaves a barrier too high, and a missed site leaves a solution energy too high and usually its barrier too low. A settling of the glass that no run exposed counts as binding, and leaves a solution energy too low. The later rounds of the search lowered the first round's top by over 0.1 eV in 161 of 791 voids. In 5% of hops the motion across the top is chiefly the host's, so the barrier of the guest's own step may differ. In 15 cases, a search twice as hard from another seed moved 90 solution energies by a mean of 0.24 eV (31% of their mean size): 22 down and 14 up by over 0.1 eV, and at worst by 2.0. It moved 88 barriers by a mean of 0.29 eV (22% of their mean size): 22 down and 24 up by over 0.1 eV, and at worst by 2.5. It moved those 15 cases' mean barriers by a mean of 0.16 eV (12% of their mean size). Going from the one k-point to the mesh moved 1309 barriers of voids and vacancies by a mean of 0.05 eV (5% of their mean size), and a 3×3×3 mesh then moved 16 voids' barriers by a mean of 0.02 eV (1% of their mean size). VASP's r²SCAN, on the same structures, differed from 23 barriers by a mean of 0.005 eV (0.5% of their mean size). The test of a top's order left 13 voids' barriers unchanged, 12 of them in metallic glasses. Three more, in trial cells of nitrides, gave no comparison, as the repeat found a lower start. No larger cell was tried.", "the_host": {"cells": "3 periodic cells with no surface, chosen from four or five for a low energy and no strong Bragg peak, though so small a cell can be partly ordered or demixed. Learned potentials quenched them from the melt (NEP89, under 1 GPa, at about 40 K/ps). The learned PET-MAD-S 1.6 annealed each briefly and kept whichever of 520 or more local disturbances, swaps of unlike atoms among them, lowered it, and r²SCAN relaxed it to about zero stress. Such a glass can still settle further, and a deposited film can be more porous, less pure or crystalline.", "atoms_in_a_cell": {"B": 80, "Ta": 40}, "in_r²SCAN_without_spin": {"density_g_cm3": 11.28, "one_cell's_rough_bulk_modulus_GPa": 250, "states_at_the_Fermi_level_per_eV_and_atom": 0.24, "mean_Bader_charges_e": {"B": -0.72, "Ta": 1.44}}}, "over_the_voids": {"solution_energy_eV": {"count": 6, "mean": {"r²SCAN": -0.72, "PBEsol": -0.96, "RPBE": -0.71}, "r²SCAN's_range": [-1.76], "r²SCAN's_standard_error": 0.41, "methods'_agreement_beyond_0.05_eV": {"on_each_member's_sign": {"agree": 6, "disagree": 0}, "on_each_pair's_order": {"agree": 13, "disagree": 1, "too_close_to_tell": 1}}}, "barrier_eV": {"count": 5, "mean": {"r²SCAN": 3.29, "PBEsol": 3.41, "RPBE": 3.13}, "r²SCAN's_range": [4.36], "r²SCAN's_standard_error": 0.43, "methods'_agreement_beyond_0.05_eV": {"on_each_member's_sign": {"agree": 5, "disagree": 0}, "on_each_pair's_order": {"agree": 10, "disagree": 0}}}, "top_over_the_element_eV": {"count": 5, "mean": {"r²SCAN": 2.72, "PBEsol": 2.66, "RPBE": 2.56}, "r²SCAN's_range": [2.23, 3.16], "r²SCAN's_standard_error": 0.2, "methods'_agreement_beyond_0.05_eV": {"on_each_member's_sign": {"agree": 5, "disagree": 0}, "on_each_pair's_order": {"agree": 7, "disagree": 2, "too_close_to_tell": 1}}}}, "voids": [{"cell": 1, "solution_energy_eV": {"r²SCAN": -0.35, "PBEsol": -0.79, "RPBE": -0.41}, "barrier_eV": {"r²SCAN": 2.62, "PBEsol": 2.82, "RPBE": 2.57}, "top_over_the_element_eV": {"r²SCAN": 2.26, "PBEsol": 2.03, "RPBE": 2.16}, "end_over_start_eV": {"r²SCAN": 0.97, "PBEsol": 1.14, "RPBE": 0.94}, "log10_of_the_hop's_rate_per_s": {"100 °C": {"r²SCAN": -22.4, "PBEsol": -25.2, "RPBE": -21.8, "spread": 3.4}, "400 °C": {"r²SCAN": -6.4, "PBEsol": -8.0, "RPBE": -6.1, "spread": 1.9}}, "in_r²SCAN": {"start's_distance_from_the_void_Å": 0.6, "at_the_start": {"neighbours": {"B": {"count": 10, "shortest_Å": 2.29, "mean_Å": 2.46}, "Ta": {"count": 9, "shortest_Å": 2.64, "mean_Å": 3.2}}, "charge_e": 1.5, "volume_Å³": 11.1, "moment_μB": 0.0, "atoms_near": "B -2.10 0.32 0.85; B -0.89 0.09 2.11; B -2.04 -1.08 -0.36; B 2.31 -0.18 0.29; B 0.27 1.39 -1.97; B -1.12 1.70 1.39; B 1.67 -1.78 0.31; B 1.71 0.97 1.49; B 0.58 2.22 1.18; Ta 1.60 -0.94 -1.88; B -0.25 0.08 -2.93; Ta -2.29 0.82 -1.73; Ta 2.10 2.04 -0.66; Ta 1.08 -1.25 2.52; Ta -0.21 -3.13 -0.18; Ta -0.66 3.11 -0.72; Ta -2.09 -1.86 1.94; B -3.50 -0.18 -0.03; Ta -1.41 -1.96 -2.58"}, "host_atoms_displaced_over_1_Å_at_the_start": {}, "rise_in_the_cell's_pressure_on_insertion_GPa": 2.95, "estimated_change_at_a_relaxed_volume_eV": {"solution_energy": -0.12, "barrier": -0.19}, "at_the_top": {"neighbours": {"B": {"count": 8, "shortest_Å": 2.26, "mean_Å": 2.44}, "Ta": {"count": 9, "shortest_Å": 2.93, "mean_Å": 3.35}}, "charge_e": 1.6, "volume_Å³": 12.5, "moment_μB": 0.0}, "moving_most_across_the_top": "B, 2.3 Å from the guest", "at_the_end": {"neighbours": {"B": {"count": 9, "shortest_Å": 2.27, "mean_Å": 2.39}, "Ta": {"count": 7, "shortest_Å": 2.74, "mean_Å": 3.17}}, "charge_e": 1.54, "volume_Å³": 11.4, "moment_μB": 0.0}, "jump_Å": 2.57, "neighbours_left_behind": 11, "other_atoms_that_moved_over_1_Å": ["Ta 2.3"], "band": [[0.0, 0.0], [0.1, 0.85], [0.3, 1.51], [0.3, 1.46], [0.3, 2.05], [0.3, 1.59], [1.0, 1.46], [1.7, 2.61], [2.4, 2.08], [2.6, 1.12], [2.6, 0.65]], "other_bands'_tops_eV": ["3.58 (unfinished)", "5.78 (unfinished)", "8.07 (unfinished)"], "moved_with_spin": false, "rise_in_the_cell's_pressure_from_start_to_top_GPa": 1.75}}, {"cell": 1, "took_the_site_of_a_host_atom": "B", "no_barrier": "The search confirmed no path to another well. That sets no bound on its barrier.", "solution_energy_eV": {"r²SCAN": -1.45, "PBEsol": -1.99, "RPBE": -1.39}, "in_r²SCAN": {"start's_distance_from_the_void_Å": 1.4, "at_the_start": {"neighbours": {"B": {"count": 8, "shortest_Å": 2.44, "mean_Å": 2.56}, "Ta": {"count": 8, "shortest_Å": 2.92, "mean_Å": 3.11}}, "charge_e": 1.57, "volume_Å³": 12.4, "moment_μB": 0.0}, "host_atoms_displaced_over_1_Å_at_the_start": {"B": 5}, "rise_in_the_cell's_pressure_on_insertion_GPa": 2.02, "estimated_change_at_a_relaxed_volume_eV": {"solution_energy": -0.05}}}, {"cell": 2, "barrier_eV": {"PBEsol": 2.18, "RPBE": 1.86}, "end_over_start_eV": {"r²SCAN": 1.34, "PBEsol": 1.07, "RPBE": 1.12}, "log10_of_the_hop's_rate_per_s": {"100 °C": {"r²SCAN": -14.5, "PBEsol": -16.6, "RPBE": -12.3, "spread": 4.3}, "400 °C": {"r²SCAN": -2.0, "PBEsol": -3.2, "RPBE": -0.8, "spread": 2.4}}, "in_r²SCAN": {"start's_distance_from_the_void_Å": 0.9, "at_the_start": {"neighbours": {"B": {"count": 8, "shortest_Å": 2.16, "mean_Å": 2.46}, "Ta": {"count": 9, "shortest_Å": 2.71, "mean_Å": 3.25}}, "charge_e": 1.42, "volume_Å³": 12.2, "moment_μB": 0.0, "atoms_near": "B -1.25 -0.17 1.75; B 1.58 1.16 1.27; B -2.01 1.02 0.84; B -2.40 0.42 -0.76; B 1.19 -2.19 -0.58; B 1.19 2.26 -0.08; B -1.43 -1.78 1.18; B 0.23 1.98 -1.65; Ta 1.73 -0.09 -2.08; Ta -1.27 -2.20 -1.09; Ta 0.74 -0.06 3.03; Ta -0.33 2.48 1.89; Ta 2.87 -1.25 0.96; B -1.09 -1.40 2.85; B 0.85 -2.30 -2.33; B -0.25 -1.24 -3.23; Ta -1.49 0.78 -3.04; Ta -2.13 2.64 -0.77; B -3.02 -0.89 -1.63"}, "host_atoms_displaced_over_1_Å_at_the_start": {"B": 6, "Ta": 1}, "rise_in_the_cell's_pressure_on_insertion_GPa": 4.63, "estimated_change_at_a_relaxed_volume_eV": {"solution_energy": -0.33, "barrier": -0.24}, "at_the_top": {"neighbours": {"B": {"count": 7, "shortest_Å": 2.26, "mean_Å": 2.42}, "Ta": {"count": 9, "shortest_Å": 2.63, "mean_Å": 3.19}}, "charge_e": 1.33, "volume_Å³": 12.1, "moment_μB": 0.0, "atoms_near": "B -0.54 -1.73 1.35; B 1.26 1.83 0.53; B 1.56 0.49 1.61; B -0.22 1.51 -1.75; B -2.15 0.36 1.02; B -2.47 -0.30 -0.52; Ta 1.53 -0.93 -1.93; B -0.06 2.76 -0.54; Ta -0.49 1.86 2.09; Ta -1.24 -2.55 -0.73; B 1.06 -2.89 -0.41; Ta -2.34 2.00 -0.61; Ta 0.51 -0.74 3.13; Ta -1.69 0.06 -2.83; Ta 2.64 -1.93 1.04; B 0.58 1.31 -3.23; B -1.83 -2.66 1.47; Ta 3.39 1.01 0.46; Ta 1.99 2.44 -1.71"}, "moving_most_across_the_top": "B, 2.3 Å from the guest", "at_the_end": {"neighbours": {"B": {"count": 8, "shortest_Å": 2.39, "mean_Å": 2.6}, "Ta": {"count": 8, "shortest_Å": 2.6, "mean_Å": 3.06}}, "charge_e": 1.26, "volume_Å³": 12.6, "moment_μB": 0.0}, "jump_Å": 2.01, "neighbours_left_behind": 7, "other_atoms_that_moved_over_1_Å": ["B 3.3", "B 1.7", "B 1.7", "B 1.1", "B 1.1"], "band": [[0.0, 0.0], [0.2, 0.5], [0.7, 2.06], [0.7, 1.79], [1.1, 1.38], [1.5, 0.76], [1.7, 1.26], [1.9, 0.73], [1.9, -0.16], [2.0, 0.62], [2.0, 1.27]], "band's_warnings": ["neb_end_point"], "other_bands'_tops_eV": ["2.32 (unfinished)", "6.91 (unfinished)"], "moved_with_spin": false, "rise_in_the_cell's_pressure_from_start_to_top_GPa": 1.45}}, {"cell": 2, "solution_energy_eV": {"r²SCAN": -1.37, "PBEsol": -1.32, "RPBE": -1.28}, "barrier_eV": {"r²SCAN": 4.36, "PBEsol": 4.56, "RPBE": 4.11}, "top_over_the_element_eV": {"r²SCAN": 2.99, "PBEsol": 3.24, "RPBE": 2.83}, "end_over_start_eV": {"r²SCAN": 2.89, "PBEsol": 3.15, "RPBE": 2.71}, "log10_of_the_hop's_rate_per_s": {"100 °C": {"r²SCAN": -46.1, "PBEsol": -48.6, "RPBE": -42.7, "spread": 5.9}, "400 °C": {"r²SCAN": -19.5, "PBEsol": -21.0, "RPBE": -17.7, "spread": 3.3}}, "in_r²SCAN": {"start's_distance_from_the_void_Å": 1.5, "at_the_start": {"neighbours": {"B": {"count": 10, "shortest_Å": 2.39, "mean_Å": 2.58}, "Ta": {"count": 10, "shortest_Å": 2.85, "mean_Å": 3.3}}, "charge_e": 1.59, "volume_Å³": 11.9, "moment_μB": 0.0, "atoms_near": "B -1.79 1.50 -0.46; B -1.65 -1.81 0.05; B -1.67 0.48 -1.80; B -1.73 -1.10 -1.44; B 1.78 1.01 -1.51; B 1.12 -1.89 -1.29; B 1.26 -0.57 2.20; B -1.94 1.29 1.18; B -0.36 -0.77 2.69; Ta 0.44 -2.68 0.86; B 2.28 -1.73 -0.12; Ta 0.33 1.47 2.45; Ta -0.13 2.23 -1.94; Ta 2.79 0.81 0.66; Ta 0.08 -0.54 -2.95; B -1.70 0.34 2.54; B 1.22 2.83 0.48; B 2.44 -1.49 1.56; Ta -3.50 -0.14 -0.10"}, "host_atoms_displaced_over_1_Å_at_the_start": {"B": 6, "Ta": 1}, "rise_in_the_cell's_pressure_on_insertion_GPa": 4.67, "estimated_change_at_a_relaxed_volume_eV": {"solution_energy": -0.34, "barrier": -0.45}, "at_the_top": {"neighbours": {"B": {"count": 7, "shortest_Å": 2.22, "mean_Å": 2.57}, "Ta": {"count": 8, "shortest_Å": 2.91, "mean_Å": 3.28}}, "charge_e": 1.56, "volume_Å³": 14.0, "moment_μB": 0.0}, "moving_most_across_the_top": "the guest", "at_the_end": {"neighbours": {"B": {"count": 10, "shortest_Å": 2.34, "mean_Å": 2.54}, "Ta": {"count": 9, "shortest_Å": 2.74, "mean_Å": 3.3}}, "charge_e": 1.65, "volume_Å³": 12.4, "moment_μB": 0.0}, "jump_Å": 2.67, "neighbours_left_behind": 12, "other_atoms_that_moved_over_1_Å": ["Ta 2.4", "B 1.3"], "band": [[0.0, 0.0], [0.0, -0.02], [0.1, 1.04], [0.2, 2.52], [0.4, 3.84], [1.2, 4.75], [1.7, 4.58], [2.4, 3.75], [2.6, 3.42], [2.6, 3.18], [2.7, 3.02]], "other_bands'_tops_eV": ["5.23 (unfinished)", "5.63 (unfinished)", "6.45 (unfinished)", "8.79 (unfinished)"], "moved_with_spin": false, "rise_in_the_cell's_pressure_from_start_to_top_GPa": 2.52}}, {"cell": 3, "took_the_site_of_a_host_atom": "B", "solution_energy_eV": {"r²SCAN": -1.76, "PBEsol": -1.86, "RPBE": -1.69}, "barrier_eV": {"r²SCAN": 3.99, "PBEsol": 3.96, "RPBE": 3.84}, "top_over_the_element_eV": {"r²SCAN": 2.23, "PBEsol": 2.1, "RPBE": 2.15}, "end_over_start_eV": {"r²SCAN": 3.5, "PBEsol": 3.43, "RPBE": 3.38}, "log10_of_the_hop's_rate_per_s": {"100 °C": {"r²SCAN": -41.0, "PBEsol": -40.6, "RPBE": -39.0, "spread": 2.0}, "400 °C": {"r²SCAN": -16.7, "PBEsol": -16.5, "RPBE": -15.6, "spread": 1.1}}, "in_r²SCAN": {"start's_distance_from_the_void_Å": 3.2, "at_the_start": {"neighbours": {"B": {"count": 9, "shortest_Å": 2.32, "mean_Å": 2.52}, "Ta": {"count": 9, "shortest_Å": 2.71, "mean_Å": 3.26}}, "charge_e": 1.53, "volume_Å³": 12.5, "moment_μB": 0.0, "atoms_near": "B 0.97 -0.41 -2.07; B -2.27 0.19 -0.46; B 1.94 1.07 0.75; B -2.13 -0.13 1.19; B 0.58 1.84 1.58; B -2.06 1.47 0.50; B -0.76 2.49 0.51; B 0.13 0.96 -2.48; Ta -0.67 -1.79 1.93; B -1.05 -2.51 -0.71; Ta 1.06 2.63 -0.81; Ta -1.49 -1.00 -2.44; Ta -1.68 2.19 -1.70; B 0.15 -3.26 0.16; Ta 2.65 -0.87 1.80; Ta -1.56 1.34 2.75; Ta 1.11 -2.66 -1.93; Ta 3.33 0.23 -1.00; B 1.94 0.89 -2.89"}, "host_atoms_displaced_over_1_Å_at_the_start": {"B": 2}, "rise_in_the_cell's_pressure_on_insertion_GPa": 4.36, "estimated_change_at_a_relaxed_volume_eV": {"solution_energy": -0.28, "barrier": -0.1}, "at_the_top": {"neighbours": {"B": {"count": 7, "shortest_Å": 2.3, "mean_Å": 2.66}, "Ta": {"count": 6, "shortest_Å": 2.58, "mean_Å": 2.97}}, "charge_e": 1.2, "volume_Å³": 13.9, "moment_μB": 0.0, "atoms_near": "B -0.44 1.30 -1.84; B -1.34 -1.94 0.18; Ta -0.41 -1.53 -2.04; B 0.53 2.40 0.87; Ta 1.52 0.64 2.04; B 0.87 0.52 -2.51; B 0.00 -1.22 2.53; B -2.45 -1.16 -0.75; Ta -2.00 -0.15 2.00; Ta 2.08 1.80 -0.93; B 1.62 -1.55 2.00; Ta 3.05 -1.02 0.06; B 2.27 -0.47 -2.25; B -1.23 -2.49 1.79; B 1.97 -2.76 0.95; B -0.28 0.29 3.57"}, "moving_most_across_the_top": "the guest", "at_the_end": {"neighbours": {"B": {"count": 10, "shortest_Å": 2.34, "mean_Å": 2.75}, "Ta": {"count": 6, "shortest_Å": 2.54, "mean_Å": 2.91}}, "charge_e": 1.14, "volume_Å³": 13.5, "moment_μB": 0.0}, "jump_Å": 2.68, "neighbours_left_behind": 12, "other_atoms_that_moved_over_1_Å": [], "band": [[0.0, 0.0], [0.0, 0.13], [0.3, 0.81], [0.9, 2.23], [1.5, 3.41], [2.0, 3.73], [2.6, 3.48], [2.7, 3.43]], "other_bands'_tops_eV": ["3.83", "4.05", "5.43 (unfinished)", "8.45 (unfinished)"], "moved_with_spin": false, "rise_in_the_cell's_pressure_from_start_to_top_GPa": 0.68}}, {"cell": 3, "doubts": ["Some of these results are doubtful; see the notes after them."], "solution_energy_eV": {"r²SCAN": -0.3, "PBEsol": -0.62, "RPBE": -0.36}, "barrier_eV": {"r²SCAN": 3.46, "PBEsol": 3.55, "RPBE": 3.28}, "top_over_the_element_eV": {"r²SCAN": 3.16, "PBEsol": 2.93, "RPBE": 2.92}, "end_over_start_eV": {"r²SCAN": 3.02, "PBEsol": 2.99, "RPBE": 3.0}, "log10_of_the_hop's_rate_per_s": {"100 °C": {"r²SCAN": -33.8, "PBEsol": -35.1, "RPBE": -31.5, "spread": 3.6}, "400 °C": {"r²SCAN": -12.7, "PBEsol": -13.4, "RPBE": -11.4, "spread": 2.0}}, "host_settled_by_eV": {"r²SCAN": 0.32}, "in_r²SCAN": {"start's_distance_from_the_void_Å": 0.5, "at_the_start": {"neighbours": {"B": {"count": 10, "shortest_Å": 2.29, "mean_Å": 2.51}, "Ta": {"count": 7, "shortest_Å": 2.73, "mean_Å": 3.01}}, "charge_e": 1.46, "volume_Å³": 11.4, "moment_μB": 0.0, "atoms_near": "B -2.09 -0.30 -0.88; B -1.68 1.47 -0.61; B 2.22 -0.19 0.82; B -0.99 -1.73 -1.31; B 1.24 1.20 1.67; B -0.56 0.86 2.22; B 0.72 -2.10 -1.40; B -0.40 2.15 -1.47; Ta 1.05 -2.31 1.02; Ta 2.06 1.69 -0.64; B -1.23 -0.82 2.33; B 1.54 0.29 -2.38; Ta -0.93 0.37 -2.73; Ta -2.68 0.68 1.26; Ta -0.12 2.93 0.85; Ta -2.24 -2.28 0.65; Ta 2.90 -1.19 -1.23; B 1.23 -1.30 -2.87"}, "host_atoms_displaced_over_1_Å_at_the_start": {"B": 2}, "rise_in_the_cell's_pressure_on_insertion_GPa": 3.55, "estimated_change_at_a_relaxed_volume_eV": {"solution_energy": -0.26, "barrier": -0.09}, "at_the_top": {"neighbours": {"B": {"count": 8, "shortest_Å": 2.26, "mean_Å": 2.55}, "Ta": {"count": 9, "shortest_Å": 2.64, "mean_Å": 3.16}}, "charge_e": 1.43, "volume_Å³": 12.2, "moment_μB": 0.0, "atoms_near": "B 1.76 1.41 0.18; B -1.08 0.99 1.77; B -0.75 1.38 -1.80; B 2.32 -0.12 -0.60; B -1.55 -0.21 -1.99; Ta 1.26 -2.26 -0.53; Ta -2.49 0.98 -0.09; B -0.52 -2.43 1.02; B -2.13 -0.24 1.86; B -0.62 -1.67 -2.45; Ta 0.13 3.14 -0.49; Ta -2.08 -2.31 -0.74; Ta 0.51 -1.45 2.81; Ta 0.66 2.16 2.28; Ta 2.75 -0.05 1.66; Ta 1.96 1.60 -2.06; B -1.49 2.65 1.29; B -3.17 -1.00 0.89; B -2.00 -2.03 1.93"}, "moving_most_across_the_top": "B, 2.8 Å from the guest", "at_the_end": {"neighbours": {"B": {"count": 10, "shortest_Å": 2.43, "mean_Å": 2.67}, "Ta": {"count": 7, "shortest_Å": 2.64, "mean_Å": 3.02}}, "charge_e": 1.49, "volume_Å³": 12.5, "moment_μB": 0.0}, "jump_Å": 2.28, "neighbours_left_behind": 7, "other_atoms_that_moved_over_1_Å": ["B 2.2", "B 2.1", "B 1.8", "Ta 1.6", "B 1.0"], "band": [[0.0, 0.0], [0.1, 0.08], [0.3, 0.55], [0.6, 1.2], [0.9, 1.9], [1.3, 3.01], [1.4, 3.25], [1.7, 3.14], [2.1, 2.99], [2.1, 3.16], [2.3, 2.84]], "other_bands'_tops_eV": ["3.75", "3.94 (unfinished)", "4.01 (unfinished)"], "moved_with_spin": false, "rise_in_the_cell's_pressure_from_start_to_top_GPa": 0.69}, "notes_on_the_results": {"doubts": ["The host settled by 0.3 eV around this guest, so its cell is no longer quite the one that other guests met."]}}], "run_times": ["a search for paths on the learned potential PET-MAD-S 1.6 (121 atoms): 3,076 s on 16 vCPUs (AMD EPYC).", "r²SCAN relaxations and elastic bands in our DFT code, for a guest in a void, 17 runs (121 atoms): 11 to 140 s each on one H100.", "searches for saddles and their ends with a learned potential, and not DFT, 9 runs (121 atoms): 11 to 75 s each on one shared H100.", "searches for lower electronic states, and single points in r²SCAN, PBEsol and RPBE, in our DFT code, 7 runs (120 to 121 atoms): 26 to 76 s each on one H100.", "a search for paths on the learned potential PET-MAD-S 1.6, 4 runs (121 atoms): 1,144 to 4,638 s each on 4 vCPUs (AMD EPYC, Intel Xeon).", "r²SCAN relaxation of an element's crystal in our DFT code (2 atoms): 12 s on 8 vCPUs (AMD EPYC).", "PBEsol relaxation of an element's crystal in our DFT code (2 atoms): 8 s on 8 vCPUs (AMD EPYC).", "RPBE relaxation of an element's crystal in our DFT code (2 atoms): 9 s on 8 vCPUs (AMD EPYC).", "searches for lower electronic states, and single points in r²SCAN, PBEsol and RPBE, in our DFT code, 3 runs (120 atoms): 27 to 29 s each on one H200."]}